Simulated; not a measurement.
{"material": "amorphous Zr₀.₇Ta₀.₃O₂.₁₅ on SiGe₃", "family": "amorphous insulators on silicon, germanium and other cubic channels", "design": {"channel": "SiGe3", "host": "Zr", "guest": "Ta", "share": 0.3, "nitrogen": 0}, "what": "one periodic stack of amorphous Zr₀.₇Ta₀.₃O₂.₁₅ and SiGe₃(001), with two interfaces", "formula": "Ta12Zr28Ge64O102Si24", "method": "A stack is periodic, with two abrupt interfaces on SiGe₃(001), and has no native oxide, interlayer, hydrogen or fixed charge. The insulator has just enough extra anions to take the electrons of the faces' cut bonds. The channel is an unstrained, ordered cell of eight atoms, and not a random alloy. The insulator was melted and quenched between the faces by the learned potential PET-MAD, with every mass set to 25 u, under restraints that keep the channel whole, its back bonds free of anions, the anions apart and the film unpolarised. Then r²SCAN relaxed it for up to about eight steps at one k-point, with the channel's inner planes held, and lined up the two sides by the potentials at their atoms. The insulator's edges are medians over 6 cells of the glass alone, which PET-MAD quenched and r²SCAN relaxed. They are from PBE0 with 1/ε∞ of exact exchange, in one snapshot of PET-MAD's zero-point and 300 K vibrations. The channel's edges are HSE06's at r²SCAN's lattice, with the valence edge raised as spin–orbit coupling raises r²SCAN's. The code is our DFT code, but for the channel's lattice and spin–orbit shift and the glass's ε∞, which are VASP's.", "check_against_measurements": {"summary": "This method failed its check, against internal photoemission from one group on 12 channels and photoemission from seven groups on silicon. Between channels, a change in the insulator's conduction edge over the channel's valence edge was 0.68 eV off (root mean square), where 0.5 was allowed and predicting no change gives 0.70. A change of insulator was 0.69 eV off for electrons, against 0.64, and 0.87 for holes, against 0.92. Without silica, both were about twice as far off as predicting no change. Against internal photoemission, the conduction edges of insulators other than silica lay 0.5 eV too low on silicon, on average, and 0.5 eV too high on germanium. Barriers for holes were 0.7 eV too high on average, and Al₂O₃'s and HfO₂'s on silicon 0.9 to 2.3 eV too high. Nine of the alloy channels weren't compared, SiGe among them. The channel's gap, which the barrier for electrons subtracts, is unchecked, as are the density, the permittivity and the bonds.", "properties": {}}, "caveats": ["The potential feels no long-range field, and it sets where the ions near the interface end up, and so the interface's dipole. Melting eight pairs again in r²SCAN moved their mean barriers by up to 0.7 eV, and the standard errors leave that out.", "A stack has a gap if r²SCAN gives it over 0.3 eV at its one k-point. The others are averaged in, and the mean is unsound if they are the majority.", "By our own rule, a cell is partly crystallised if its cations' strongest Bragg peak is over half a perfect crystal's. Glassy ones have 0.15 to 0.4 of it, and some lie between.", "The hybrid's gaps of these glasses can miss those of real films by about 2 eV either way. Silica's is 9.9 eV against a measured 8.9 (Afanas'ev and Stesmans, 2000)."], "this_stack": {"electron_barrier_ev": 2.114, "hole_barrier_ev": 2.687, "r2scan_gap_at_one_k_point_ev": 0.022}, "mean_of_all_stacks": {"electron_barrier_ev": 1.738, "hole_barrier_ev": 3.062, "percent_with_a_gap": 90.0}, "partly_crystallised": false, "strongest_bragg_peak_of_the_cations": 0.246, "mean_atom_of_the_channel_faces": {"bonds_to_insulator_anions": 2.0, "bonds_to_insulator_cations": 0.062, "bonds_along_the_face": 0.0, "share_with_under_four_bonds": 0.0}, "largest_force_left_ev_angstrom": 0.095, "quench_ps": 13.8, "structure_from_learned_potential": {"lattice_angstrom": [[11.229, 0.0, 0.0], [0.0, 11.229, 0.0], [0.0, 0.0, 32.646]], "sites_fractional": [["Ge", 0.028, 0.0259, 0.4338], ["Ge", 0.2482, 0.2255, 0.4316], ["Ge", 0.061, 0.5466, 0.4323], ["Ge", 0.2582, 0.7652, 0.4199], ["Ge", 0.4669, 0.9644, 0.4344], ["Ge", 0.7468, 0.3043, 0.4415], ["Ge", 0.5141, 0.5312, 0.4261], ["Ge", 0.7515, 0.7188, 0.4311], ["Ge", 0.3767, 0.1114, 0.386], ["Ge", 0.3778, 0.6312, 0.3806], ["Ge", 0.8688, 0.144, 0.3976], ["Ge", 0.8909, 0.6169, 0.3862], ["Si", 0.1443, 0.3832, 0.3914], ["Si", 0.125, 0.8916, 0.3837], ["Si", 0.6276, 0.3863, 0.3863], ["Si", 0.6367, 0.8773, 0.3937], ["Si", 0.2505, 0.0023, 0.3418], ["Si", 0.2528, 0.499, 0.3437], ["Si", 0.7524, 0.0077, 0.3499], ["Si", 0.7546, 0.5011, 0.344], ["Ge", 0.0036, 0.258, 0.3496], ["Ge", 0.0026, 0.756, 0.3442], ["Ge", 0.5032, 0.2514, 0.3463], ["Ge", 0.513, 0.7611, 0.3447], ["Ge", 0.1264, 0.1236, 0.301], ["Ge", 0.3736, 0.3764, 0.301], ["Ge", 0.1264, 0.6236, 0.301], ["Ge", 0.3736, 0.8764, 0.301], ["Ge", 0.6264, 0.1236, 0.301], ["Ge", 0.8736, 0.3764, 0.301], ["Ge", 0.6264, 0.6236, 0.301], ["Ge", 0.8736, 0.8764, 0.301], ["Ge", 0.0014, 0.9986, 0.257], ["Ge", 0.2486, 0.2514, 0.257], ["Ge", 0.0014, 0.4986, 0.257], ["Ge", 0.2486, 0.7514, 0.257], ["Ge", 0.5014, 0.9986, 0.257], ["Ge", 0.7486, 0.2514, 0.257], ["Ge", 0.5014, 0.4986, 0.257], ["Ge", 0.7486, 0.7514, 0.257], ["Ge", 0.3736, 0.1236, 0.214], ["Ge", 0.3736, 0.6236, 0.214], ["Ge", 0.8736, 0.1236, 0.214], ["Ge", 0.8736, 0.6236, 0.214], ["Si", 0.1264, 0.3764, 0.214], ["Si", 0.1264, 0.8764, 0.214], ["Si", 0.6264, 0.3764, 0.214], ["Si", 0.6264, 0.8764, 0.214], ["Si", 0.2486, 0.9986, 0.172], ["Si", 0.2486, 0.4986, 0.172], ["Si", 0.7486, 0.9986, 0.172], ["Si", 0.7486, 0.4986, 0.172], ["Ge", 0.0014, 0.2514, 0.172], ["Ge", 0.0014, 0.7514, 0.172], ["Ge", 0.5014, 0.2514, 0.172], ["Ge", 0.5014, 0.7514, 0.172], ["Ge", 0.1264, 0.1236, 0.129], ["Ge", 0.3736, 0.3764, 0.129], ["Ge", 0.1264, 0.6236, 0.129], ["Ge", 0.3736, 0.8764, 0.129], ["Ge", 0.6264, 0.1236, 0.129], ["Ge", 0.8736, 0.3764, 0.129], ["Ge", 0.6264, 0.6236, 0.129], ["Ge", 0.8736, 0.8764, 0.129], ["Ge", 0.0012, 0.9988, 0.0829], ["Ge", 0.2524, 0.2491, 0.0832], ["Ge", 0.9986, 0.4987, 0.0871], ["Ge", 0.254, 0.7458, 0.0833], ["Ge", 0.5044, 0.999, 0.0845], ["Ge", 0.7501, 0.2495, 0.0852], ["Ge", 0.5, 0.497, 0.0815], ["Ge", 0.7471, 0.754, 0.0837], ["Ge", 0.3825, 0.1239, 0.0398], ["Ge", 0.3655, 0.6106, 0.0351], ["Ge", 0.8598, 0.1137, 0.0404], ["Ge", 0.8672, 0.6147, 0.0443], ["Si", 0.1212, 0.3779, 0.0449], ["Si", 0.1357, 0.8785, 0.0415], ["Si", 0.6303, 0.3711, 0.0408], ["Si", 0.6352, 0.8881, 0.04], ["Si", 0.2794, 0.9796, 0.9975], ["Si", 0.1996, 0.5069, 0.9942], ["Si", 0.7284, 0.0206, 0.9832], ["Si", 0.77, 0.4749, 0.998], ["Ge", 0.9793, 0.2658, 0.0034], ["Ge", 0.0134, 0.7301, 0.0072], ["Ge", 0.5188, 0.2416, 0.9947], ["Ge", 0.4881, 0.7695, 0.0015], ["O", 0.6258, 0.1238, 0.9733], ["O", 0.2369, 0.0454, 0.9566], ["O", 0.5064, 0.4167, 0.8102], ["O", 0.2827, 0.0974, 0.8333], ["Ta", 0.9079, 0.3551, 0.609], ["O", 0.962, 0.2028, 0.5983], ["O", 0.2099, 0.4148, 0.9568], ["Ta", 0.0366, 0.8557, 0.526], ["O", 0.549, 0.8158, 0.8236], ["O", 0.7199, 0.2735, 0.8158], ["O", 0.3597, 0.8528, 0.4518], ["O", 0.855, 0.0412, 0.9572], ["Ta", 0.352, 0.8082, 0.5421], ["O", 0.0425, 0.4744, 0.734], ["O", 0.4596, 0.4996, 0.4754], ["Zr", 0.7272, 0.7425, 0.6848], ["Ta", 0.9542, 0.8826, 0.7645], ["O", 0.4954, 0.9403, 0.7575], ["O", 0.7203, 0.5289, 0.956], ["O", 0.9506, 0.043, 0.7481], ["O", 0.0254, 0.5068, 0.4816], ["Zr", 0.7601, 0.0857, 0.8306], ["Zr", 0.595, 0.5982, 0.9167], ["O", 0.8494, 0.336, 0.6719], ["O", 0.761, 0.1913, 0.8946], ["O", 0.053, 0.1705, 0.6799], ["Zr", 0.5937, 0.0405, 0.9034], ["O", 0.5389, 0.3643, 0.5318], ["Zr", 0.679, 0.0035, 0.6535], ["Zr", 0.5833, 0.5834, 0.7973], ["O", 0.6672, 0.4764, 0.7579], ["Ta", 0.4086, 0.3412, 0.6738], ["O", 0.7615, 0.9689, 0.8777], ["Zr", 0.079, 0.84, 0.859], ["O", 0.6053, 0.3724, 0.8964], ["O", 0.8557, 0.8001, 0.7282], ["O", 0.5424, 0.7202, 0.954], ["O", 0.7349, 0.717, 0.8916], ["O", 0.4677, 0.486, 0.9477], ["O", 0.4809, 0.045, 0.4811], ["O", 0.2225, 0.7074, 0.8447], ["Zr", 0.4114, 0.6389, 0.6307], ["Zr", 0.0528, 0.0605, 0.624], ["O", 0.4745, 0.1622, 0.555], ["Ta", 0.6312, 0.8523, 0.7756], ["Zr", 0.5714, 0.3147, 0.5927], ["Ta", 0.5847, 0.3075, 0.7746], ["O", 0.734, 0.7078, 0.8038], ["O", 0.0309, 0.9543, 0.5714], ["O", 0.6956, 0.5652, 0.5296], ["O", 0.065, 0.9626, 0.8141], ["Ta", 0.0437, 0.4315, 0.7898], ["O", 0.7245, 0.2581, 0.7351], ["Zr", 0.9409, 0.1338, 0.9085], ["Zr", 0.6989, 0.4155, 0.6953], ["O", 0.2965, 0.9707, 0.7137], ["Ta", 0.4903, 0.2094, 0.5003], ["O", 0.9871, 0.9402, 0.4784], ["O", 0.5984, 0.1448, 0.6197], ["O", 0.4824, 0.1781, 0.7764], ["O", 0.33, 0.7358, 0.7258], ["O", 0.992, 0.9525, 0.899], ["O", 0.9225, 0.5096, 0.822], ["O", 0.4445, 0.1629, 0.9131], ["O", 0.3486, 0.2586, 0.4738], ["Zr", 0.1785, 0.8141, 0.6859], ["Zr", 0.3883, 0.8001, 0.8565], ["O", 0.3171, 0.8718, 0.8024], ["O", 0.4415, 0.6284, 0.8768], ["O", 0.6781, 0.9199, 0.9494], ["O", 0.4922, 0.9671, 0.651], ["O", 0.4515, 0.9367, 0.8935], ["Zr", 0.2239, 0.1392, 0.6971], ["O", 0.3291, 0.7948, 0.6521], ["Zr", 0.2934, 0.5243, 0.8472], ["O", 0.1042, 0.8114, 0.7472], ["O", 0.3908, 0.9422, 0.5711], ["O", 0.0323, 0.2308, 0.9536], ["Zr", 0.8939, 0.193, 0.7135], ["O", 0.9324, 0.1425, 0.8431], ["Zr", 0.4151, 0.089, 0.6134], ["O", 0.5942, 0.7128, 0.7449], ["O", 0.8053, 0.4143, 0.4723], ["O", 0.1383, 0.1281, 0.4534], ["Zr", 0.2489, 0.7145, 0.7775], ["Zr", 0.2911, 0.0615, 0.8966], ["Ta", 0.8394, 0.657, 0.8448], ["O", 0.8738, 0.3792, 0.9882], ["O", 0.3982, 0.2876, 0.6168], ["O", 0.4003, 0.1702, 0.6807], ["O", 0.1999, 0.8319, 0.517], ["O", 0.5079, 0.3587, 0.7221], ["O", 0.1872, 0.537, 0.7923], ["Zr", 0.1241, 0.3571, 0.9027], ["Zr", 0.7753, 0.3551, 0.8675], ["O", 0.5898, 0.084, 0.8451], ["O", 0.0607, 0.9245, 0.662], ["O", 0.4928, 0.5398, 0.5834], ["O", 0.8323, 0.7042, 0.4758], ["O", 0.9709, 0.713, 0.5381], ["O", 0.206, 0.1393, 0.7601], ["Zr", 0.3532, 0.043, 0.7791], ["O", 0.139, 0.3372, 0.8293], ["O", 0.6187, 0.6388, 0.4427], ["O", 0.9507, 0.7665, 0.8117], ["O", 0.5664, 0.4036, 0.6511], ["O", 0.3765, 0.8771, 0.9868], ["O", 0.8225, 0.0853, 0.6731], ["O", 0.9223, 0.4542, 0.5632], ["O", 0.1309, 0.1675, 0.886], ["O", 0.6358, 0.2257, 0.4712], ["O", 0.1514, 0.5182, 0.8817], ["O", 0.9429, 0.3461, 0.8908], ["Zr", 0.0998, 0.154, 0.8154], ["O", 0.2364, 0.8951, 0.8846], ["O", 0.7712, 0.948, 0.7887], ["O", 0.0435, 0.4256, 0.6367], ["O", 0.1591, 0.6685, 0.4467], ["O", 0.9227, 0.7912, 0.9694], ["O", 0.3292, 0.3683, 0.8844], ["O", 0.2465, 0.3282, 0.6979], ["O", 0.9931, 0.2745, 0.7732], ["Ta", 0.4604, 0.3431, 0.92], ["O", 0.6465, 0.9044, 0.707], ["Zr", 0.8424, 0.8528, 0.9201], ["O", 0.4018, 0.6311, 0.8], ["O", 0.7632, 0.5717, 0.6815], ["Zr", 0.8785, 0.5519, 0.5122], ["Ta", 0.5377, 0.5483, 0.5267], ["O", 0.2288, 0.089, 0.6299], ["O", 0.7069, 0.5298, 0.8523], ["O", 0.5429, 0.7109, 0.6645], ["O", 0.4792, 0.7147, 0.5217], ["O", 0.3314, 0.5046, 0.6612], ["O", 0.7407, 0.3471, 0.5987], ["O", 0.1136, 0.6204, 0.9845], ["Zr", 0.1381, 0.4809, 0.6811], ["O", 0.7499, 0.8506, 0.637], ["Zr", 0.4547, 0.8528, 0.6983], ["O", 0.3116, 0.7011, 0.5809], ["O", 0.1239, 0.6533, 0.6748], ["O", 0.952, 0.7251, 0.885]]}, "structure_after_r2scan": {"lattice_angstrom": [[11.229, 0.0, 0.0], [0.0, 11.229, 0.0], [0.0, 0.0, 32.646]], "sites_fractional": [["Ge", 0.0231, 0.0239, 0.4335], ["Ge", 0.2435, 0.2227, 0.4307], ["Ge", 0.0547, 0.5441, 0.432], ["Ge", 0.2525, 0.7625, 0.4197], ["Ge", 0.4614, 0.9607, 0.4338], ["Ge", 0.7385, 0.3025, 0.441], ["Ge", 0.5107, 0.5303, 0.4252], ["Ge", 0.7471, 0.7187, 0.4301], ["Ge", 0.3742, 0.1103, 0.3855], ["Ge", 0.3739, 0.6299, 0.3803], ["Ge", 0.8656, 0.1439, 0.3978], ["Ge", 0.8877, 0.6173, 0.3857], ["Si", 0.1406, 0.382, 0.3913], ["Si", 0.1208, 0.8901, 0.3838], ["Si", 0.6239, 0.3853, 0.3857], ["Si", 0.6332, 0.8772, 0.3937], ["Si", 0.248, 0.0001, 0.342], ["Si", 0.2507, 0.4971, 0.3435], ["Si", 0.7507, 0.0074, 0.3499], ["Si", 0.7533, 0.5001, 0.344], ["Ge", 0.0018, 0.2561, 0.3495], ["Ge", 0.0011, 0.7544, 0.3439], ["Ge", 0.5015, 0.2501, 0.3458], ["Ge", 0.5114, 0.76, 0.3449], ["Ge", 0.1264, 0.1236, 0.301], ["Ge", 0.3736, 0.3764, 0.301], ["Ge", 0.1264, 0.6236, 0.301], ["Ge", 0.3736, 0.8764, 0.301], ["Ge", 0.6264, 0.1236, 0.301], ["Ge", 0.8736, 0.3764, 0.301], ["Ge", 0.6264, 0.6236, 0.301], ["Ge", 0.8736, 0.8764, 0.301], ["Ge", 0.0014, 0.9986, 0.257], ["Ge", 0.2486, 0.2514, 0.257], ["Ge", 0.0014, 0.4986, 0.257], ["Ge", 0.2486, 0.7514, 0.257], ["Ge", 0.5014, 0.9986, 0.257], ["Ge", 0.7486, 0.2514, 0.257], ["Ge", 0.5014, 0.4986, 0.257], ["Ge", 0.7486, 0.7514, 0.257], ["Ge", 0.3736, 0.1236, 0.214], ["Ge", 0.3736, 0.6236, 0.214], ["Ge", 0.8736, 0.1236, 0.214], ["Ge", 0.8736, 0.6236, 0.214], ["Si", 0.1264, 0.3764, 0.214], ["Si", 0.1264, 0.8764, 0.214], ["Si", 0.6264, 0.3764, 0.214], ["Si", 0.6264, 0.8764, 0.214], ["Si", 0.2486, 0.9986, 0.172], ["Si", 0.2486, 0.4986, 0.172], ["Si", 0.7486, 0.9986, 0.172], ["Si", 0.7486, 0.4986, 0.172], ["Ge", 0.0014, 0.2514, 0.172], ["Ge", 0.0014, 0.7514, 0.172], ["Ge", 0.5014, 0.2514, 0.172], ["Ge", 0.5014, 0.7514, 0.172], ["Ge", 0.1264, 0.1236, 0.129], ["Ge", 0.3736, 0.3764, 0.129], ["Ge", 0.1264, 0.6236, 0.129], ["Ge", 0.3736, 0.8764, 0.129], ["Ge", 0.6264, 0.1236, 0.129], ["Ge", 0.8736, 0.3764, 0.129], ["Ge", 0.6264, 0.6236, 0.129], ["Ge", 0.8736, 0.8764, 0.129], ["Ge", 0.9999, 0.9986, 0.0831], ["Ge", 0.2503, 0.2498, 0.0838], ["Ge", 0.9967, 0.4988, 0.0874], ["Ge", 0.2515, 0.7465, 0.0832], ["Ge", 0.5027, 0.0001, 0.0845], ["Ge", 0.7489, 0.2491, 0.0854], ["Ge", 0.4976, 0.4975, 0.082], ["Ge", 0.7466, 0.7538, 0.0842], ["Ge", 0.377, 0.1232, 0.0399], ["Ge", 0.36, 0.6083, 0.0349], ["Ge", 0.8578, 0.1121, 0.0402], ["Ge", 0.8638, 0.6136, 0.044], ["Si", 0.1164, 0.3749, 0.0449], ["Si", 0.1308, 0.8769, 0.0408], ["Si", 0.6252, 0.3676, 0.0415], ["Si", 0.6314, 0.8843, 0.0397], ["Si", 0.2749, 0.9782, 0.9981], ["Si", 0.1925, 0.5048, 0.995], ["Si", 0.7191, 0.0122, 0.9833], ["Si", 0.7635, 0.4719, 0.9996], ["Ge", 0.9726, 0.2654, 0.0035], ["Ge", 0.0091, 0.7281, 0.007], ["Ge", 0.5145, 0.2374, 0.995], ["Ge", 0.4811, 0.7676, 0.0023], ["O", 0.6192, 0.1184, 0.9739], ["O", 0.2326, 0.0435, 0.9567], ["O", 0.504, 0.4005, 0.8095], ["O", 0.2727, 0.0874, 0.833], ["Ta", 0.898, 0.3499, 0.6086], ["O", 0.9554, 0.2006, 0.5967], ["O", 0.1992, 0.412, 0.9571], ["Ta", 0.024, 0.8534, 0.5267], ["O", 0.5371, 0.8057, 0.8248], ["O", 0.7114, 0.2576, 0.8144], ["O", 0.3553, 0.8487, 0.4514], ["O", 0.8454, 0.0334, 0.9571], ["Ta", 0.3422, 0.8028, 0.5419], ["O", 0.0345, 0.4626, 0.7334], ["O", 0.456, 0.4965, 0.4742], ["Zr", 0.7177, 0.733, 0.6838], ["Ta", 0.9448, 0.8691, 0.7635], ["O", 0.4871, 0.9305, 0.7571], ["O", 0.7084, 0.5271, 0.9583], ["O", 0.9351, 0.0298, 0.7461], ["O", 0.0154, 0.5041, 0.481], ["Zr", 0.7535, 0.0711, 0.8293], ["Zr", 0.5816, 0.5901, 0.919], ["O", 0.8409, 0.3269, 0.6712], ["O", 0.7464, 0.1777, 0.8937], ["O", 0.0437, 0.1659, 0.6799], ["Zr", 0.5868, 0.0337, 0.9026], ["O", 0.5328, 0.3584, 0.531], ["Zr", 0.671, 0.9943, 0.6525], ["Zr", 0.5758, 0.5667, 0.7962], ["O", 0.6591, 0.463, 0.7556], ["Ta", 0.3979, 0.3316, 0.6733], ["O", 0.7541, 0.9565, 0.8767], ["Zr", 0.0679, 0.8323, 0.8587], ["O", 0.5963, 0.3674, 0.8977], ["O", 0.8499, 0.7865, 0.7264], ["O", 0.5301, 0.7166, 0.9539], ["O", 0.7242, 0.7025, 0.891], ["O", 0.4559, 0.4782, 0.9489], ["O", 0.4755, 0.0406, 0.4803], ["O", 0.2125, 0.6982, 0.8445], ["Zr", 0.4007, 0.6307, 0.6308], ["Zr", 0.0362, 0.0548, 0.6253], ["O", 0.4667, 0.1563, 0.5541], ["Ta", 0.6189, 0.8399, 0.777], ["Zr", 0.5605, 0.306, 0.592], ["Ta", 0.5774, 0.2913, 0.7733], ["O", 0.7209, 0.695, 0.8031], ["O", 0.0139, 0.9504, 0.5722], ["O", 0.6858, 0.5651, 0.5291], ["O", 0.0554, 0.9528, 0.8131], ["Ta", 0.0346, 0.4207, 0.7895], ["O", 0.7146, 0.2421, 0.7329], ["Zr", 0.9311, 0.1243, 0.9086], ["Zr", 0.6886, 0.4045, 0.6937], ["O", 0.2882, 0.9604, 0.7133], ["Ta", 0.4833, 0.2046, 0.4996], ["O", 0.9819, 0.9394, 0.4781], ["O", 0.587, 0.1367, 0.6194], ["O", 0.4732, 0.1646, 0.7753], ["O", 0.3233, 0.7269, 0.7256], ["O", 0.9818, 0.9437, 0.8987], ["O", 0.9151, 0.5031, 0.8204], ["O", 0.4384, 0.1567, 0.9116], ["O", 0.3423, 0.2548, 0.4732], ["Zr", 0.1712, 0.8051, 0.6867], ["Zr", 0.377, 0.7922, 0.858], ["O", 0.3091, 0.8599, 0.8026], ["O", 0.4256, 0.6201, 0.8784], ["O", 0.6681, 0.9139, 0.9483], ["O", 0.4829, 0.9582, 0.6503], ["O", 0.4406, 0.932, 0.893], ["Zr", 0.2139, 0.1284, 0.6968], ["O", 0.3203, 0.7854, 0.6521], ["Zr", 0.2793, 0.5169, 0.8492], ["O", 0.0964, 0.7984, 0.7476], ["O", 0.384, 0.9353, 0.571], ["O", 0.0217, 0.2263, 0.9533], ["Zr", 0.8843, 0.1802, 0.7123], ["O", 0.9227, 0.1309, 0.8431], ["Zr", 0.4034, 0.0803, 0.6136], ["O", 0.5846, 0.7052, 0.7437], ["O", 0.7954, 0.4141, 0.4713], ["O", 0.1342, 0.1255, 0.4522], ["Zr", 0.2445, 0.7009, 0.7776], ["Zr", 0.2836, 0.0544, 0.8967], ["Ta", 0.828, 0.646, 0.8442], ["O", 0.868, 0.3785, 0.9879], ["O", 0.3877, 0.2785, 0.6161], ["O", 0.389, 0.1599, 0.6796], ["O", 0.1876, 0.8288, 0.5185], ["O", 0.4983, 0.3449, 0.7211], ["O", 0.1777, 0.5262, 0.7927], ["Zr", 0.1125, 0.3471, 0.9042], ["Zr", 0.7625, 0.3411, 0.8669], ["O", 0.5826, 0.0682, 0.8432], ["O", 0.0561, 0.9194, 0.6637], ["O", 0.4807, 0.5314, 0.5828], ["O", 0.8256, 0.7026, 0.475], ["O", 0.959, 0.7098, 0.5382], ["O", 0.1959, 0.1272, 0.7597], ["Zr", 0.3429, 0.0309, 0.7792], ["O", 0.1286, 0.3263, 0.8287], ["O", 0.612, 0.6421, 0.4395], ["O", 0.9356, 0.7598, 0.8114], ["O", 0.5541, 0.395, 0.6502], ["O", 0.3732, 0.8774, 0.9868], ["O", 0.8238, 0.0744, 0.6675], ["O", 0.9096, 0.4503, 0.5625], ["O", 0.1202, 0.1592, 0.8859], ["O", 0.6274, 0.2219, 0.4694], ["O", 0.1339, 0.5072, 0.8815], ["O", 0.9293, 0.3328, 0.8898], ["Zr", 0.0905, 0.145, 0.8154], ["O", 0.2252, 0.888, 0.8847], ["O", 0.7615, 0.9331, 0.7878], ["O", 0.0329, 0.4223, 0.6357], ["O", 0.1534, 0.665, 0.4461], ["O", 0.9144, 0.7839, 0.9688], ["O", 0.3159, 0.3605, 0.8854], ["O", 0.236, 0.3175, 0.6971], ["O", 0.9835, 0.2626, 0.7728], ["Ta", 0.4507, 0.3355, 0.9208], ["O", 0.6396, 0.8966, 0.7053], ["Zr", 0.8321, 0.8426, 0.9199], ["O", 0.3946, 0.6145, 0.7997], ["O", 0.7495, 0.5612, 0.6787], ["Zr", 0.8694, 0.5507, 0.5122], ["Ta", 0.5285, 0.5426, 0.5267], ["O", 0.2152, 0.0811, 0.6293], ["O", 0.699, 0.5148, 0.8495], ["O", 0.5335, 0.7022, 0.6636], ["O", 0.4681, 0.708, 0.5212], ["O", 0.3217, 0.4946, 0.6609], ["O", 0.7301, 0.3393, 0.5988], ["O", 0.109, 0.6191, 0.984], ["Zr", 0.1288, 0.4714, 0.6809], ["O", 0.7377, 0.8403, 0.6355], ["Zr", 0.4478, 0.8442, 0.6981], ["O", 0.3028, 0.6959, 0.5806], ["O", 0.1174, 0.6438, 0.675], ["O", 0.9414, 0.7164, 0.884]]}, "definitions": "The barrier for holes is the channel's valence edge less the insulator's, and that for electrons is the insulator's conduction edge less the channel's. By our own rule, the glass's valence edge passes over one filled level for every 20 anions, which in oxides usually puts it 0.2 to 0.7 eV under the highest, and with nitrogen can put it further. Its conduction edge passes over up to as many empty levels that are spread over fewer than ten atoms.", "run_times": ["r²SCAN and HSE06 on the channel's crystal in our DFT code (8 atoms): 227 s on 16 vCPUs (AMD EPYC).", "melt, quench and vibrations of the glass with PET-MAD, 6 runs (104 atoms): 2,234 to 3,612 s each on 4 vCPUs (AMD EPYC).", "r²SCAN relaxation of the glass in our DFT code, 6 runs (104 atoms): 154 to 640 s each on 16 vCPUs (AMD EPYC, Intel Xeon).", "levels of the glass in our DFT code, once with HSE06 and twice with dielectric-dependent PBE0, 6 runs (104 atoms): 223 to 588 s each on 16 vCPUs (AMD EPYC, Intel Xeon).", "melt and quench of the insulator on the channel with PET-MAD, 10 runs (230 atoms): 1,165 to 2,558 s each on 16 vCPUs (AMD EPYC).", "r²SCAN relaxation of the stack in our DFT code, 10 runs (230 atoms): 184 to 433 s each on 16 vCPUs (AMD EPYC)."]}